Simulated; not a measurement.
{"formula": "Mg6PdIn5", "space_group": "Cmmm", "property": "Bader charges", "method": {"name": "r²SCAN, with Bader's analysis of the density", "program": "our DFT code", "known_error": "In our tests on over 100 crystals, our DFT code's and VASP's mean charges of an element differed by 0.01 e in the median, and by about 0.3 e at most, in perchlorates, where our DFT code's match a calculation with all the electrons."}, "notes": ["Sites are numbered by element in the order of the structure's list, and are given only where an element's atoms differ by 0.05 e or more.", "A Bader charge is not an oxidation state: in a salt it's usually smaller, and in an alloy it also counts how the atoms share the space.", "Our own script averages the atoms' charges, and gives any maximum of the density on a bond between two like atoms of a non-metal or metalloid to those atoms.", "Electrons between the atoms, as in an electride, count as an atom's unless the density has a maximum there."], "values": {"mean_charges_e": {"Mg": 1.48, "Pd": -1.97, "In": -1.38}, "charges_of_unlike_sites_e": {"In1": -1.29, "In2": -1.59, "In3": -1.22}, "mean_basin_volumes_Å3": {"Mg": 7.4, "Pd": 32.6, "In": 35.6}}, "structure": {"cell": {"a": 4.461, "b": 13.32, "c": 8.586}, "sites": [["Mg", "4k", 0, 0, 0.2393], ["Mg", "8n", 0, 0.3381, 0.2309], ["Pd", "2b", 0.5, 0, 0], ["In", "2c", 0.5, 0, 0.5], ["In", "4i", 0, 0.1547, 0], ["In", "4j", 0, 0.1693, 0.5]], "relaxed_in": "r²SCAN", "starting_structure": "a calculated one from the Alexandria database"}, "ground_state": {"method": "r²SCAN", "program": "our DFT code", "energy_above_hull_meV_per_atom": 30, "magnetic_order": "none"}, "run_times": {"this_property": ["Our DFT code, r²SCAN single point with Bader charges (12 atoms, 400 k-points): 13 s on 16 vCPUs (AMD EPYC)."]}}